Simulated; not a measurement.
{"formula": "Pd2Ag2Bi", "space_group": "C2/m", "property": "Bader charges", "method": {"name": "r²SCAN, with Bader's analysis of the density", "program": "our DFT code", "known_error": "In our tests on over 100 crystals, our DFT code's and VASP's mean charges of an element differed by 0.01 e in the median, and by about 0.3 e at most, in perchlorates, where our DFT code's match a calculation with all the electrons."}, "notes": ["A Bader charge is not an oxidation state: in a salt it's usually smaller, and in an alloy it also counts how the atoms share the space.", "Our own script averages the atoms' charges, and gives any maximum of the density on a bond between two like atoms of a non-metal or metalloid to those atoms.", "Electrons between the atoms, as in an electride, count as an atom's unless the density has a maximum there.", "The values leave out spin–orbit coupling."], "values": {"mean_charges_e": {"Pd": -0.28, "Ag": 0.04, "Bi": 0.48}, "mean_basin_volumes_Å3": {"Pd": 17.9, "Ag": 17.0, "Bi": 20.6}}, "structure": {"cell": {"a": 8.625, "b": 4.281, "c": 6.201, "beta": 127.97}, "sites": [["Pd", "4i", 0.4016, 0, 0.2021], ["Ag", "4i", 0.1929, 0, 0.596], ["Bi", "2a", 0, 0, 0]], "relaxed_in": "r²SCAN", "starting_structure": "a calculated one from the Alexandria database"}, "ground_state": {"method": "r²SCAN", "program": "our DFT code", "energy_above_hull_meV_per_atom": 73, "magnetic_order": "none"}, "run_times": {"this_property": ["Our DFT code, r²SCAN single point with Bader charges (5 atoms, 1,008 k-points): 22 s on 4 vCPUs (AMD EPYC)."]}}